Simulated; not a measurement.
{"formula": "Ba3CeMgS6", "space_group": "R-3c", "property": "refractive index and optical absorption", "method": {"name": "r²SCAN+rVV10 by independent particles, moved to HSE06's gap, without excitons, local fields, phonons or spin–orbit coupling", "program": "dft", "known_error": "In our tests on 54 crystals with direct gaps over 1.2 eV, it missed the refractive index measured below the gap by 3% on average, while Abbe numbers were about a quarter too high, and absorption near the edge was often only half the measured."}, "notes": ["r²SCAN+rVV10 misplaces the f levels of Ce, so the transitions from or to them are unreliable.", "The onsets share the error of HSE06's gap. In our three tests on gaps that end in an empty f level, HSE06 without spin–orbit coupling lay 0 to 1.1 eV above the measured optical gap.", "Coordinates of k are in the reciprocal axes of the conventional cell.", "The remaining notes are on the crystal's structure and ground state.", "r²SCAN leaves the 4f electron of trivalent Ce at the Fermi level, which can make an insulator a metal. A partly filled 4f shell has several states in r²SCAN, and a calculation can end in one that is up to 0.1 eV per atom above the lowest.", "The gap in r²SCAN+rVV10 is typically 20 to 30% too narrow, by our tests."], "caution": "Some of these results are doubtful; see the notes after them.", "values": {"refractive_index_at_long_wavelengths": 2.38, "electronic_permittivity": 5.67, "refractive_index_at_589_nm": 2.71, "refractive_index_at_589_nm_by_polarisation": {"across c": 2.6, "along c": 2.91}, "birefringence_at_long_wavelengths": 0.135, "birefringence_at_589_nm": 0.302, "abbe_number": null, "onset_of_direct_absorption_at_1_per_μm_eV": 2.21, "onset_above_band_gap_eV": 0.0, "onset_of_direct_absorption_at_10_per_μm_eV": 2.57, "direct_absorption_at_589_nm_per_μm": 0, "efficiency_of_an_ideal_solar_cell_0.5_μm_thick_by_direct_absorption_percent": 18.1}, "structure": {"cell": {"a": 12.06, "c": 13.725}, "sites": [["Ba", "18e", 0.3797, 0, 0.25], ["Ce", "6a", 0, 0, 0.25], ["Mg", "6b", 0, 0, 0], ["S", "36f", 0.0257, 0.1812, 0.3829]], "relaxed_in": "r²SCAN+rVV10", "starting_structure": "a guess, made by putting other elements into another crystal's structure, and relaxing or resizing it with learned potentials"}, "ground_state": {"method": "r²SCAN+rVV10", "program": "dft", "energy_above_hull_meV_per_atom": 0, "magnetic_order": "none"}, "notes_on_the_results": {"notes": ["Every transition is moved up by 1.01 eV, which makes the least direct gap 2.21 eV, as in HSE06. That is also its band gap.", "The transition across r²SCAN+rVV10's least direct gap, at a point near k = (0.33, 0.67, 0.17), is weak: its Kane energy 2|p|²/m is 0.05 eV, as a mean over polarisations (0.00 across c and 0.14 along c). That is summed over the 4 transitions within about 0.03 eV of the lowest. No transition at that point up to 3.0 eV higher has a mean Kane energy of 1 eV.", "Some polarisation reaches 1 per μm at 2.21 eV, and at 2.35 eV all of them do, a spread of 0.14 eV. By axis, it is first reached at 2.35 eV across c and 2.21 eV along c.", "Up to 9 eV, the mean ε₂, smoothed by 0.1 eV, has peaks of 5.3 at 2.8 eV and 9.1 at 7.4 eV.", "The mean index rises by 0.5446 from 656 to 486 nm, for an Abbe number of 3.1, which doesn't count, since the crystal absorbs at or near those wavelengths.", "Sunlight (AM1.5G) offers 10.5 mA/cm² above the band gap of 2.21 eV, of which a film 500 nm thick on a mirror, with no reflection at its front, absorbs 10.3. With only the radiative loss of a perfect absorber with that gap, a film's efficiency would be 18.1%.", "Spin–orbit coupling, which is left out, narrows the least direct gap by 0.14 eV, and may move the onsets by as much. The absorption at 589 nm could then be much stronger.", "The remaining notes are on the crystal's structure and ground state.", "Its Ce comes out tetravalent, with no moment, which is doubtful in a compound without N, O, F or Cl: in our tests Ce was trivalent in all 30 such compounds that had a gap and a measured structure, though most of their formulas ask for that. So the real crystal, if it exists, may have moments on Ce, and then a narrower gap or none, whatever the method's usual error."]}, "run_times": {"this_property": ["HSE06 single point with band energies (22 atoms, 32 k-points, bands at 2 k-points): 4.2 min on 32 vCPUs (Intel Xeon).", "r²SCAN+rVV10 single point with independent-particle optics (22 atoms, 32 k-points, 246 bands, k·p interpolation between the k-points): 2.2 min on 4 vCPUs (Intel Xeon).", "r²SCAN+rVV10 single point with independent-particle optics (22 atoms, 32 k-points, 1 k-point for the optics, 88 empty bands): 70 s on 4 vCPUs (Intel Xeon).", "Together these used 2.5 vCPU-hours."]}}